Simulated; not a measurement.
{"formula": "Y6Ag16Al7", "space_group": "Fm-3m", "property": "electric field gradients and quadrupole couplings", "method": {"name": "r²SCAN", "program": "dft", "known_error": "In our tests on 74 crystals, 83 quadrupole couplings of various elements lay typically 10% from the measured ones, and within 25% four times in five, though small ones can be far off."}, "notes": ["The gradients are for atoms at rest. Vzz is the tensor's principal value of largest size. A coupling is the size of eQVzz/h, for the isotope's tabulated quadrupole moment Q (Stone, IAEA, INDC(NDS)-0833, 2021). A site's number counts its element's sites in the structure's order."], "caution": "Some of these results are doubtful; see the notes after them.", "structure": {"cell": {"a": 13.078}, "sites": [["Y", "24e", 0.2892, 0, 0], ["Ag", "32f", 0.1182, 0.1182, 0.1182], ["Ag", "32f", 0.3323, 0.3323, 0.3323], ["Al", "4a", 0, 0, 0], ["Al", "24d", 0, 0.25, 0.25]], "relaxed_in": "r²SCAN", "starting_structure": "a guess, made by putting other elements into another crystal's structure, and relaxing or resizing it with learned potentials"}, "values": {"sites": {"Y": {"Vzz_1e21_V_per_m2": 5.79, "asymmetry": 0.0}, "Ag1": {"Vzz_1e21_V_per_m2": -1.79, "asymmetry": 0.0}, "Ag2": {"Vzz_1e21_V_per_m2": 3.26, "asymmetry": 0.0}, "Al1": {"Vzz_1e21_V_per_m2": 0.0}, "Al2": {"Vzz_1e21_V_per_m2": -0.64, "asymmetry": 0.8, "Vzz_axis": "along ⟨110⟩", "isotope": "27Al", "quadrupole_coupling_size_MHz": 2.28, "highest_NQR_line_MHz": 0.624}}}, "ground_state": {"method": "r²SCAN", "program": "dft", "energy_above_hull_meV_per_atom": 3, "magnetic_order": "none"}, "notes_on_the_results": {"notes": ["By Löwdin's projections, Al2's p orbital along the axis of Vzz holds 0.98 electrons, and the two across it 0.95 each on average. These counts move charge from anions to cations, so they compare only between sites with like neighbours, and to about 0.03 electron. In our tests an imbalance of under 0.2 electron followed the gradient poorly.", "At Y, Ag1 and Ag2, a coarser mesh of k-points may change the gradient by up to a quarter, or by 0.04 × 10²¹ V/m² where it is small."]}, "run_times": {"this_property": ["r²SCAN single point with electric field gradients (29 atoms, 6×6×6 k-mesh): 19 s on 16 vCPUs (Intel Xeon).", "r²SCAN single point with electric field gradients (29 atoms, 5×5×5 k-mesh): 41 s on 4 vCPUs (Intel Xeon).", "r²SCAN single point (29 atoms, 6×6×6 k-mesh): 25 s on 16 vCPUs (Intel Xeon).", "Together these used 14 vCPU-minutes."]}}